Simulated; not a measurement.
{"formula": "PtRhF6", "space_group": "P-1", "property": "band gap and magnetic moments under pressure", "method": {"name": "r²SCAN, from cells of slightly less and more volume with the shape and atoms relaxed, at 0 K", "program": "dft", "known_error": "In our tests of r²SCAN on nine mostly stiff crystals without moments, the gap's dE/d ln V was on average 1.0 eV from the measured one and its dE/dP 7 meV per GPa, though a soft crystal's error per GPa can be many times that, and those tests say nothing of a magnet's slopes."}, "notes": ["The slopes leave out spin–orbit coupling, which can change them.", "The remaining notes are on the crystal's structure and ground state.", "The magnetic orders were compared without spin–orbit coupling, which is strong on Pt, and can change which is lowest.", "r²SCAN can choose the wrong magnetic order, or give one to a crystal that really has none."], "caution": "Some of these results are doubtful; see the notes after them.", "structure": {"cell": {"a": 4.894, "b": 4.965, "c": 5.338, "alpha": 65.05, "beta": 89.81, "gamma": 60.94}, "sites": [["Pt", "1a", 0, 0, 0], ["Rh", "1f", 0.5, 0, 0.5], ["F", "2i", 0.0896, 0.165, 0.2525], ["F", "2i", 0.2473, 0.1705, 0.7502], ["F", "2i", 0.4338, 0.4654, 0.2641]], "relaxed_in": "r²SCAN", "starting_structure": "a calculated one from the Alexandria database"}, "values": {"gap_slope_with_pressure_meV_per_GPa": 0.6, "gap_slope_with_log_volume_eV": -0.03, "least_direct_gap_slope_with_log_volume_eV": -0.66, "log_moment_slope_with_log_volume": 0.27, "hydrostatic_bulk_modulus_GPa": 55.4}, "ground_state": {"method": "r²SCAN", "program": "dft", "energy_above_hull_meV_per_atom": 36, "band_gap_eV": 0.68, "band_gap_with_spin_orbit_eV": 0.67, "magnetic_order": "antiferromagnetic", "kind_of_order_is_decided_in_this_method": false}, "notes_on_the_results": {"notes": ["With 2% less and more volume (steps of 0.02 in ln V), and the shape and atoms relaxed, in the same magnetic order, the pressure changes by +1.20 and −1.02 GPa, which is a bulk modulus of 55.4 GPa. Each 1% of volume changes a by 0.37%, b by 0.55% and c by 0.22%, and the angles too.", "The r²SCAN gap changes by +1 meV when squeezed and by −1 meV when stretched, so dE/d ln V is −0.03 eV and dE/dP is 0.6 meV per GPa.", "The least direct gap changes by +14 meV when squeezed and by −13 meV when stretched, so its dE/d ln V is −0.66 eV and its dE/dP is 11.9 meV per GPa.", "The integral of the spin density's size, which is 0.14 μB per atom, changes by −0.52% when squeezed and by +0.55% when stretched, so d ln m/d ln V is 0.27.", "A slope of under 1 eV in the volume is within the method's error, so even its sign is unsure.", "The remaining notes are on the crystal's structure and ground state.", "The crystal's relaxation began in space group R-3 with 8 atoms in the primitive cell, and didn't keep that symmetry.", "The magnetic order is undecided, since the states that were compared may fill their orbitals differently.", "Against the structure on which the magnetic orders were first compared, the lowest one's relaxation strains the crystal by up to 3.7% and shifts atoms by up to 0.12 Å.", "Without a U, the gap in r²SCAN of a compound with moments on an open d shell can be several times too narrow."]}, "run_times": {"this_property": ["r²SCAN relaxation in a fixed cell, 11 runs (32 atoms, 100 k-points, spin-polarised): from 59 s (2 steps) to 2.8 min (4 steps) on 16 vCPUs, summing to 21 min.", "r²SCAN single point with band energies, 3 runs (32 atoms, 100 k-points, bands at 49 k-points, spin-polarised): 40 to 46 s each on 16 vCPUs (AMD EPYC), summing to 2.1 min.", "Together these used 6.2 vCPU-hours."]}}